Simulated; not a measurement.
{"formula": "Zr5CoPb3", "space_group": "P6_3/mcm", "property": "plasma frequency and Fermi velocity", "method": {"name": "r²SCAN", "program": "The DFT code and BoltzTraP2 26.3.1", "known_error": "In our tests on 28 metals, its plasma frequencies missed the measured ones by 13% in the median and were mostly too high, most of all in the magnets Fe and FeSn, at 1.7 and 2.6 times the measured."}, "notes": ["BoltzTraP2 interpolated the bands from 324 irreducible k-points. The sums over the Fermi surface are at 300 K, without spin–orbit coupling. The plasma frequency is Drude's, unscreened. All electrons are taken to have one mean free path λ, which isn't calculated. Correlations that make electrons heavier are left out.", "These are the figures of the magnetic order that is given, and can change much with that order.", "The remaining notes are on the crystal's structure and ground state.", "r²SCAN can give a metal moments that are too large, or that the real one lacks, and can choose the wrong order."], "values": {"plasma_frequency_eV": 2.75, "rms_fermi_velocity_1e5_m_per_s": 2.78, "resistivity_times_mean_free_path_1e-16_ohm_m2": 20.2, "lowest_plasma_frequency_eV": 1.59, "highest_plasma_frequency_eV": 4.2, "resistivity_times_mean_free_path_along_best_axis_1e-16_ohm_m2": 9.35, "resistivity_times_mean_free_path_along_worst_axis_1e-16_ohm_m2": 48.1, "spin_polarisation_of_current_percent": -11}, "structure": {"cell": {"a": 8.772, "c": 5.904}, "sites": [["Zr", "4d", "1/3", "2/3", 0], ["Zr", "6g", 0.2448, 0, 0.25], ["Co", "2b", 0, 0, 0], ["Pb", "6g", 0.6054, 0, 0.25]], "relaxed_in": "r²SCAN", "starting_structure": "a calculated one from the Open Quantum Materials Database"}, "ground_state": {"method": "r²SCAN", "program": "dft", "energy_above_hull_meV_per_atom": 0, "magnetic_order": "ferromagnetic"}, "notes_on_the_results": {"notes": ["The plasma frequency is 1.59 eV in the ab plane and 4.20 along c, with a root mean square of 2.75.", "The resistivity times λ is 48.1 × 10⁻¹⁶ Ω m² in the ab plane and 9.35 along c, with a harmonic mean of 20.2.", "The mean plasma frequency is 1.84 eV for the majority spin and 2.04 eV for the minority spin, which add in squares. In these sums the two spins have 0.44 and 0.38 states per eV and atom, with root-mean-square velocities of 2.54 and 3.02 × 10⁵ m/s. With one relaxation time, the current's spin polarisation is 11%, in favour of the minority spin."]}, "run_times": {"this_property": ["r²SCAN single point with band energies, 7 runs (18 atoms, 432 k-points, spin-polarised): from 43 s (bands at 30 k-points) to 2.1 min (bands at 320 k-points) on 16 vCPUs (AMD EPYC), summing to 10 min.", "BoltzTraP2, band interpolation and Boltzmann transport, 4 runs (18 atoms): from 4 s (21 bands, 30 irreducible k-points) to 6 s (22 bands, 324 irreducible k-points) on 4 vCPUs (AMD EPYC), summing to 19 s.", "Together these used 2.8 vCPU-hours."]}}